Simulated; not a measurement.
{"formula": "Sn2Sb2Te5", "space_group": "P-3m1", "property": "effective masses", "method": {"name": "r²SCAN+rVV10 without spin–orbit coupling or phonons, as the bare bands' conductivity masses, averaged over each edge's carriers at 300 K", "program": "The DFT code and BoltzTraP2 26.3.1", "known_error": "In our tests on two lead chalcogenides, of whose gaps spin–orbit coupling takes much, masses without it were about four times the measured ones or more."}, "notes": ["A carrier's mass is the harmonic mean over directions.", "The distance to the next band is the least at one k-point, among the states within 0.1 eV of the edge.", "Coordinates of k are in the reciprocal axes of the conventional cell.", "The remaining notes are on the crystal's structure and ground state.", "Without spin–orbit coupling, a narrow gap in r²SCAN+rVV10 of a compound of Sb, Te, Hg or Tl can be too wide as well as too narrow.", "With spin–orbit coupling a gap in r²SCAN+rVV10 is usually too narrow, so it needn't be nearer the real one than the gap without."], "caution": "Some of these results are doubtful; see the notes after them.", "values": {"electron_mass_mₑ": 0.17, "electron_masses_by_direction_mₑ": {"in the ab plane": 0.13, "along c": 0.65}, "electron_density_of_states_mass_mₑ": 0.89, "effective_density_of_conduction_states_at_300_K_per_cm3": 2.1e+19, "conduction_bottom_at": "near k = (0, 0.06, 0.37)", "distance_to_the_next_conduction_band_eV": 0.05, "hole_mass_mₑ": 0.11, "hole_masses_by_direction_mₑ": {"in the ab plane": 0.088, "along c": 0.28}, "hole_density_of_states_mass_mₑ": 0.11, "effective_density_of_valence_states_at_300_K_per_cm3": 9.7e+17, "valence_top_at": "Γ", "distance_to_the_next_valence_band_eV": 0.48}, "structure": {"cell": {"a": 4.369, "c": 17.587}, "sites": [["Sn", "2d", "1/3", "2/3", 0.1076], ["Sb", "2c", 0, 0, 0.3246], ["Te", "1a", 0, 0, 0], ["Te", "2d", "1/3", "2/3", 0.4179], ["Te", "2d", "1/3", "2/3", 0.7872]], "relaxed_in": "r²SCAN+rVV10", "starting_structure": "a calculated one, made by putting other elements into a structure from the Materials Project or the Crystallography Open Database and relaxing it with the learned potential PET-OMat"}, "ground_state": {"method": "r²SCAN+rVV10", "program": "dft", "energy_above_hull_meV_per_atom": 2, "magnetic_order": "none"}, "notes_on_the_results": {"notes": ["Spin–orbit coupling, which is left out, takes much of HSE06's gap, so the real masses may be far from these, and even several times lighter.", "The conduction band comes within 0.02 eV of its bottom at a point near k = (0.06, 0.06, 0) too.", "HSE06 puts the conduction bottom at Γ, so the electrons' masses may differ from these.", "Spin–orbit coupling may invert these bands, which would make these masses false."]}, "run_times": {"this_property": ["r²SCAN+rVV10 single point with band energies, 2 runs (9 atoms, 98 k-points): 9 s (bands at 1 k-point) and 14 s (bands at 27 k-points) on 4 vCPUs (AMD EPYC).", "r²SCAN+rVV10 single point with band energies, 5 runs (9 atoms, 98 k-points): from 12 s (bands at 250 k-points) to 16 s (bands at 255 k-points) on 16 vCPUs (AMD EPYC), summing to 70 s.", "BoltzTraP2, band interpolation and Boltzmann transport (9 atoms, 7 bands, 674 irreducible k-points): 24 s on 4 vCPUs (AMD EPYC).", "Together these used 22 vCPU-minutes."]}}